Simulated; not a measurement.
{"formula": "Sc5Si3", "space_group": "P6_3/mcm", "property": "core-level shift in X-ray photoemission", "of": {"line": "Sc 2p", "reference": "scandium, in space group 194"}, "method": {"name": "r²SCAN without spin–orbit coupling, with a core electron lifted to the Fermi level on one atom in a supercell of 96 atoms, and the valence electrons relaxed (ΔSCF). Our own script subtracts the reference crystal's result", "program": "VASP 6.6.1", "known_error": "In our tests on 43 lines of metals it missed the measured shifts by 0.3 eV on average, and Pd's and Pt's in intermetallics were about 0.6 too high."}, "notes": ["The sites of Sc are numbered as the structure lists them, and a value without a site is the mean over its atoms.", "A positive shift is a higher binding energy than the reference's. The initial-state part is from the level's depth in the ground state, and the screening part is positive where the hole is screened less well than in the reference. Satellites, vibrations and surfaces are left out.", "The level's depth is from the crystal's own cell, and the screening part from two runs of the supercell with the same settings, with the hole and without. There the hole's atom is a species of its own, and the others may have softer PAW files.", "The reference was calculated at its measured structure."], "caution": "The crystal's structure or ground state is in some doubt; see the notes after the results.", "values": {"binding_energy_from_the_fermi_level_eV": 398.42, "binding_energy_shift_eV": 0.12, "initial_state_part_eV": -0.05, "screening_part_eV": 0.17, "binding_energy_from_the_fermi_level_by_site_eV": {"Sc1": 398.3, "Sc2": 398.5}, "binding_energy_shift_by_site_eV": {"Sc1": 0.0, "Sc2": 0.2}, "initial_state_part_by_site_eV": {"Sc1": -0.19, "Sc2": 0.05}, "screening_part_by_site_eV": {"Sc1": 0.18, "Sc2": 0.15}, "counted_from": "the Fermi level", "reference_counted_from": "the Fermi level"}, "structure": {"cell": {"a": 7.889, "c": 5.833}, "sites": [["Sc", "4d", "1/3", "2/3", 0], ["Sc", "6g", 0.2421, 0, 0.25], ["Si", "6g", 0.6058, 0, 0.25]], "relaxed_in": "r²SCAN", "starting_structure": "a calculated one from the Materials Project"}, "ground_state": {"method": "r²SCAN", "program": "our DFT code", "energy_above_hull_meV_per_atom": 0, "magnetic_order": "none"}, "notes_on_the_results": {"notes": ["The remaining notes are on the crystal's structure and ground state.", "Learned potentials relaxed some other structures of this formula and put them higher, and DFT didn't calculate them, so one may still be lower."]}, "run_times": {"this_property": ["VASP, r²SCAN ground state with its core levels, 2 runs: 26 s (2 atoms, 5,200 k-points) and 2.2 min (16 atoms, 441 k-points) on 16 vCPUs (AMD EPYC).", "VASP, r²SCAN ΔSCF core-level binding energy from a ground state and a core-hole run, 3 runs: from 11 min (36 atoms, 48 k-points) to 43 min (96 atoms, 3×3×3 k-mesh) on 16 vCPUs, summing to 95 min.", "Together these used 26 vCPU-hours.", "Its runs, timed or not, include those on its reference."]}}